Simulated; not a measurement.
{"formula": "Ca2Zn7In", "space_group": "P-4m2", "property": "optical response and colour of a metal", "method": {"name": "r²SCAN", "program": "dft", "known_error": "In our tests on 21 metals, its reflectance near 633 nm missed the measured one by 4 percentage points in the median, but by 19 to 28 in copper, TiN and AuAl₂, and in an earlier test by 38 in VN."}, "notes": ["The spectrum is that of independent particles, without local fields or spin–orbit coupling. The free electrons' damping isn't calculated, but taken as 0.1 eV. The transitions between bands are smeared by 0.1 eV, and their lifetimes, which would smooth peaks and dips, are left out.", "A reflectance is a flat surface's at normal incidence, and the colour is that of its mirror reflection in daylight. They and ε are means over polarisations. The film is free-standing and has that mean ε, and the sunlight is AM1.5G. The sphere is far smaller than the wavelength, and a value for a range is a mean over photon energy. The dip is the lowest clear local minimum from 390 to 750 nm, and its place is only rough.", "The lowest plasmon is taken as the first energy at which ε₁ rises through zero with an ε₂ under 2, or under 5 if that zero is sharp. The strongest peak of energy loss can lie far higher. Over 8 eV ε₁ often grazes zero, so the plasmon can be many eV wide, and another zero could have counted. Its energy hasn't been tested against measurement."], "structure": {"cell": {"a": 4.231, "c": 10.879}, "sites": [["Ca", "2g", 0, 0.5, 0.2389], ["Zn", "1a", 0, 0, 0], ["Zn", "1b", 0.5, 0.5, 0], ["Zn", "1c", 0.5, 0.5, 0.5], ["Zn", "2g", 0, 0.5, 0.6492], ["Zn", "2g", 0, 0.5, 0.8741], ["In", "1d", 0, 0, 0.5]], "relaxed_in": "r²SCAN", "starting_structure": "a calculated one from the Alexandria database"}, "values": {"unscreened_plasma_energy_of_free_electrons_eV": 6.53, "least_unscreened_plasma_energy_over_polarisations_eV": 5.9, "polarisation_of_plasmon_and_onset": "across c", "lowest_plasmon_eV": 11.38, "interband_onset_eV": null, "reflectance_percent": {"450 nm": 54, "550 nm": 69, "633 nm": 70, "650 nm": 72}, "permittivity_at_633_nm": {"ε1": -12, "ε2": 13}, "dip_in_reflectance": {"wavelength_nm": 420, "reflectance_percent": 48}, "interband_ε2": {"0.5 eV": 60, "0.75 eV": 38, "1 eV": 21, "1.25 eV": 18, "1.5 eV": 17, "2 eV": 12, "3 eV": 9.2, "5 eV": 4.5}, "plasmonic_quality_−ε1/ε2_at_633_nm": 0.98, "colour_CIELAB": {"L*": 86, "a*": -6, "b*": 11, "C*": 13}, "sunlight_absorbed_by_an_opaque_piece_percent": 27, "daylight_through_a_10_nm_film_percent": 30, "width_of_hyperbolic_range_eV": 0.0, "absorption_of_a_small_sphere_in_water_um2_per_um3": {"400 to 700 nm": 23, "700 to 1350 nm": 3.8}, "mean_interband_ε2_from_800_to_2500_nm": 28}, "ground_state": {"method": "r²SCAN", "program": "dft", "energy_above_hull_meV_per_atom": 48, "magnetic_order": "none"}, "notes_on_the_results": {"notes": ["The free electrons' plasma energy is 6.53 eV (6.8 across c and 5.9 along c). The plasmon is given for light polarised across c, where the crystal conducts best. With the transitions between bands, the lowest plasmon lies at 11.38 eV, where that polarisation's ε₁ rises through zero and ε₂, with the free electrons' part, is 0.56.", "Up to 8 eV, the mean ε₂ of the transitions between bands has a local peak of 10 at 3.3 eV. For light polarised across c, the ε₂ of the transitions between bands is already over 1 at 0.3 eV, the lowest energy that is looked at, so no onset is given. A clear window, in which it stays under 1 just above the plasmon, is looked for only where the plasmon lies under 5 eV.", "At 633 nm, depending on the polarisation, it reflects 72% across c and 67% along c, a contrast of 5 points.", "The absorption of a small sphere of it in water has no strong, clear peak between 0.5 and 5 eV, but rises to 113 μm² per μm³ by 5 eV. The sphere's plasmon needs ε₁ near −3.5 and a small ε₂."]}, "run_times": {"this_property": ["r²SCAN single point with independent-particle optics (10 atoms, 300 k-points, 75-point k-mesh for the optics, 129 bands, k·p interpolation between the k-points): 90 s on 4 vCPUs (AMD EPYC)."]}}